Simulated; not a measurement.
{"formula": "Y2ScZnN", "space_group": "P4/mmm", "property": "relaxed structure and formation energy", "method": {"name": "r²SCAN", "program": "dft", "known_error": "On compounds other than oxides and halides in our tests, it missed measured formation enthalpies by 0.06 eV per atom and volumes by 1.6% on average. Its competing phases and elements may have used any of our builds. Put on one zero, their energies agreed within 0.13 meV per atom in nine of ten, but about one magnetic run in fifty ended in another state."}, "notes": ["A learned potential took the relaxation's first steps, and DFT finished it. No distortion of lower symmetry was looked for, except any that an order of spins or orbitals brings, so the crystal may be unstable against one.", "The hull is built from a list of measured and predicted phases of these elements, in the same method. Most of those were relaxed by a learned potential and then loosely by DFT, which in a few left the potential's cell as it was.", "In our tests the cohesive energies of 22 transition metals missed by 0.4 eV per atom on average, and a compound carries its elements' errors in proportion.", "The states at the Fermi level are averaged over about 0.1 eV.", "Our list of phases has no other structure of this formula, so none was compared."], "values": {"formation_energy_eV_per_atom": -0.973, "energy_above_hull_meV_per_atom": 63, "cohesive_energy_eV_per_atom": 4.68, "band_gap_eV": 0.0, "states_at_fermi_level_per_eV_per_atom": 0.75, "unenhanced_sommerfeld_coefficient_mJ_per_K2_per_mol_of_atoms": 1.77, "density_g_per_cm3": 5.0, "volume_Å3_per_atom": 20.06, "magnetic_order": "none", "dimensions_of_bonding": 3, "is_polar": false, "nearest_neighbours_Å": {"Sc–N": 2.18, "Y–N": 2.4, "Y–Zn": 3.24}, "neighbours": {"Y": "2 N at 2.40 Å (180° apart), 4 Sc at 3.24 Å, 4 Zn at 3.24 Å and 4 Y at 3.39 Å", "Sc": "2 N at 2.18 Å (180° apart), 8 Y at 3.24 Å and 4 Zn at 3.39 Å", "Zn": "8 Y at 3.24 Å and 4 Sc at 3.39 Å [cuboctahedron]", "N": "2 Sc at 2.18 Å (180° apart) and 4 Y at 2.40 Å [NSc₂Y₄ octahedron]"}, "lowest_mixture_of_other_formulas": [{"formula": "Y2Zn", "space_group": "Pnma", "share_of_atoms": 0.6, "formation_energy_eV_per_atom": -0.273, "structure_is_from": "OQMD"}, {"formula": "ScN", "space_group": "Fm-3m", "share_of_atoms": 0.4, "formation_energy_eV_per_atom": -2.18, "structure_is_from": "the Materials Project"}], "energy_above_that_mixture_meV_per_atom": 63}, "structure": {"cell": {"a": 4.798, "c": 4.356}, "sites": [["Y", "2e", 0, 0.5, 0.5], ["Sc", "1a", 0, 0, 0], ["Zn", "1c", 0.5, 0.5, 0], ["N", "1b", 0, 0, 0.5]], "relaxed_in": "r²SCAN", "before_relaxation": {"source": "a calculated one from the Alexandria database", "space_group": "P4/mmm", "cell": {"a": 4.828, "c": 4.363}, "sites": [["Y", "2e", 0, 0.5, 0.5], ["Sc", "1a", 0, 0, 0], ["Zn", "1c", 0.5, 0.5, 0], ["N", "1b", 0, 0, 0.5]]}}, "notes_on_the_results": {"notes": ["The formation energy is relative to hcp Y (ferromagnetic in r²SCAN, unlike the real metal; the moments lower that metal by about 40 meV per Y atom), hcp Sc (ferromagnetic in r²SCAN, unlike the real metal; the moments lower that metal by about 40 meV per Sc atom), hcp Zn and N₂ molecules.", "No lower state came from starting with parallel spins."]}, "run_times": {"relaxation_and_ground_state": ["The learned potential PET-MAD, first guess at the structure, which DFT may not use (5 atoms): 10 s on 4 vCPUs (AMD EPYC).", "r²SCAN single point, 5 runs (5 atoms): from 6 s (320 k-points, light settings) to 10 s (320 k-points, spin-polarised, light settings) on 4 vCPUs, summing to 42 s.", "r²SCAN relaxation, 2 runs (5 atoms): 10 s (360 k-points, 5 steps) and 14 s (864 k-points, 4 steps) on 4 vCPUs.", "r²SCAN single point with band energies (5 atoms, 432 k-points, bands at 210 k-points): 12 s on 4 vCPUs (AMD EPYC).", "Together these used 5.9 vCPU-minutes."]}}